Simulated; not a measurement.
{"formula": "KC3O4N3", "space_group": "C2/m", "property": "Seebeck coefficient against doping and temperature", "of": {"carriers": "electrons"}, "method": {"name": "Boltzmann equation at a constant relaxation time, on r²SCAN's bands with spin–orbit coupling", "program": "The DFT code and BoltzTraP2 26.3.1", "known_error": "In our only tests with gaps over 1 eV in r²SCAN, on three oxides and TiCoSb, whose gaps reach 2.2 eV, it fell short of all 14 measured coefficients, typically by a third."}, "notes": ["BoltzTraP2 interpolated the bands from 168 k-points that symmetry leaves distinct, and misses further points near the edges by about 1 meV.", "Each mass is that of one parabolic band with as many electrons and the same conductivity or Seebeck coefficient. Those are of the electrons alone, and count the undoped crystal's own among them.", "The values without an axis are for grains of all orientations side by side. In so low a symmetry the axes are the conductivity's principal ones, which are found anew at each doping and temperature.", "While one sign of carrier conducts, the coefficient depends on how the relaxation time changes with energy, and not on its length. The second set of values has scattering in proportion to the density of states, which in doped crystals missed measurements by more, nearly always falling short, and sometimes had the wrong sign.", "The highest power factor is sought among the dopings of 10¹⁷ to 10²¹ per cm³ that give the coefficient the carriers' own sign, and leave the Fermi level within 0.5 eV of the gap.", "Doping only moves the Fermi level in the static crystal's bands, which is crude at 10²¹ per cm³. Phonon drag and polarons are left out, and whether the crystal can be so doped or so heated isn't calculated.", "The remaining notes are on the crystal's structure and ground state.", "The gap in r²SCAN is typically 20 to 30% too narrow, by our tests."], "caution": "Some of these results are doubtful; see the notes after them.", "values": {"net_doping_per_cm3": [1e+18, 1e+19, 1e+20, 1e+21], "seebeck_coefficient_microvolt_per_K": {"300 K": [-588, -390, -203, -67], "600 K": [-679, -481, -286, -105], "900 K": [-565, -518, -322, -127]}, "seebeck_coefficient_with_scattering_by_density_of_states_microvolt_per_K": {"300 K": [-524, -327, -144, -28], "600 K": [-617, -419, -225, -59], "900 K": [-400, -465, -272, -86]}, "seebeck_coefficient_by_axis_microvolt_per_K": {"best conducting": {"300 K": [-586, -389, -202, -64], "600 K": [-675, -477, -281, -99], "900 K": [-621, -512, -315, -118]}, "second": {"300 K": [-596, -399, -212, -79], "600 K": [-696, -498, -302, -123], "900 K": [-623, -535, -339, -144]}, "third": {"300 K": [-572, -374, -184, -32], "600 K": [-651, -453, -257, -81], "900 K": [18, -486, -304, -120]}}, "conductivity_over_relaxation_time_1e18_per_ohm_m_s": {"300 K": [0.017, 0.17, 1.7, 13], "600 K": [0.014, 0.14, 1.3, 11], "900 K": [0.013, 0.11, 1.1, 8.7]}, "conductivity_over_relaxation_time_by_axis_1e18_per_ohm_m_s": {"best conducting": {"300 K": [0.035, 0.35, 3.4, 25], "600 K": [0.028, 0.27, 2.7, 21], "900 K": [0.024, 0.21, 2.0, 16]}, "second": {"300 K": [0.013, 0.13, 1.3, 11], "600 K": [0.011, 0.11, 1.1, 10], "900 K": [0.011, 0.097, 0.96, 8.5]}, "third": {"300 K": [0.0039, 0.038, 0.36, 1.9], "600 K": [0.0026, 0.025, 0.24, 1.5], "900 K": [0.0035, 0.018, 0.17, 1.2]}}, "undoped_seebeck_coefficient_microvolt_per_K": {"600 K": 128, "900 K": 112}, "undoped_seebeck_coefficient_with_scattering_by_density_of_states_microvolt_per_K": {"600 K": 482, "900 K": 338}, "undoped_seebeck_coefficient_by_axis_microvolt_per_K": {"best conducting": {"600 K": -183, "900 K": -126}, "second": {"600 K": 683, "900 K": 540}, "third": {"600 K": 115, "900 K": 64}}, "undoped_conductivity_over_relaxation_time_1e18_per_ohm_m_s": {"600 K": 0.00013, "900 K": 0.0075}, "undoped_conductivity_over_relaxation_time_by_axis_1e18_per_ohm_m_s": {"best conducting": {"600 K": 0.00019, "900 K": 0.011}, "second": {"600 K": 0.00011, "900 K": 0.0066}, "third": {"600 K": 8e-05, "900 K": 0.0052}}, "undoped_carriers_of_each_sign_per_cm3": {"600 K": 3900000000000000.0, "900 K": 2.9e+17}, "fermi_level_above_the_conduction_band_bottom_eV": {"300 K": [-0.11, -0.05, 0.02, 0.14], "600 K": [-0.29, -0.17, -0.04, 0.12], "900 K": [-0.48, -0.31, -0.13, 0.09]}, "conductivity_mass_in_electron_masses": {"300 K": [1.6, 1.6, 1.7, 2.2], "600 K": [2.0, 2.0, 2.1, 2.6], "900 K": [2.6, 2.6, 2.7, 3.2]}, "seebeck_mass_in_electron_masses": {"300 K": [2.1, 2.1, 2.1, 2.3], "600 K": [2.1, 2.1, 2.1, 1.9], "900 K": [1.9, 1.9, 1.9, 1.6]}, "highest_power_factor_over_relaxation_time_1e10_W_per_m_K2_s": {"300 K": 7.7, "600 K": 15, "900 K": 17}, "doping_at_that_power_factor_per_cm3": {"300 K": 3e+20, "600 K": 4e+20, "900 K": 5e+20}, "seebeck_coefficient_at_that_power_factor_microvolt_per_K": {"300 K": -137, "600 K": -172, "900 K": -188}, "gap_of_these_bands_eV": 1.11}, "structure": {"cell": {"a": 11.751, "b": 9.658, "c": 5.267, "beta": 112.05}, "sites": [["K", "4i", 0.1654, 0, 0.3703], ["C", "4g", 0, 0.4262, 0], ["C", "8j", 0.081, 0.3893, 0.8661], ["O", "8j", 0.0534, 0.1553, 0.8117], ["O", "8j", 0.1917, 0.2518, 0.6901], ["N", "4i", 0.3708, 0, 0.2082], ["N", "8j", 0.1105, 0.2586, 0.7871]], "relaxed_in": "r²SCAN", "starting_structure": "a measured one from the Crystallography Open Database"}, "ground_state": {"method": "r²SCAN", "program": "dft", "energy_above_hull_meV_per_atom": 700, "magnetic_order": "none"}, "notes_on_the_results": {"notes": ["The undoped crystal's own electrons and holes change the coefficient by 10 μV/K or more up to 10¹⁸ per cm³ at 900 K, and the second set's often at heavier doping and lower temperature too. Those values hang on the gap, and on giving electrons and holes the same relaxation time. r²SCAN usually makes a gap too narrow. HSE06 gives these bands a gap of 1.61 eV.", "The bands have a gap of 1.11 eV, against a gap of 1.11 eV without spin–orbit coupling.", "Within 0.3 eV of their bottom, the conduction bands have minima at the zone-boundary point k = (1, 0, 0) (one valley). Here k is in the reciprocal axes of the conventional cell. Valleys with a barrier of under 15 meV between them count as one.", "The undoped values hang on the gap, and the coefficient above all on the assumption that electrons and holes have the same relaxation time. At 600 K they hold only for a perfect crystal, since a real one's defects can outnumber so few carriers. At 600 K the coefficient can be tens of μV/K off, since the sums count no state over 18 kT from the Fermi level. At 300 K the gap is too wide for the sums to give them."]}, "run_times": {"this_property": ["r²SCAN+SOC single point with band energies, 2 runs (22 atoms, 36 k-points): 11 s (bands at 44 k-points) and 79 s (bands at 160 k-points) on 16 vCPUs.", "BoltzTraP2, band interpolation and Boltzmann transport (22 atoms, 4 bands, 168 irreducible k-points): 3 s on 4 vCPUs (Intel Xeon).", "BoltzTraP2, band interpolation and search for valleys (22 atoms, 4 bands, 168 irreducible k-points): 2 s on 4 vCPUs (Intel Xeon).", "Together these used 24 vCPU-minutes."]}}